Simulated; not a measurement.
{"formula": "Tl2O", "space_group": "R-3m", "property": "lattice thermal conductivity", "of": {"temperature_K": 300}, "method": {"name": "the phonons' Boltzmann equation with three-phonon, four-phonon and isotope scattering, and wave-like tunnelling between branches, on forces from r²SCAN+rVV10", "program": "The DFT code, phono3py 4.13 and FourPhonon 1.3, with our own scripts for the force constants", "known_error": "In our tests near 300 K, some in PBEsol, crystals that were too anharmonic for this method or had imaginary modes came out at 0.3 to 4 times the measured value."}, "notes": ["An element's sites are numbered in the order in which the structure lists them.", "Wavevectors q are in the reciprocal axes of the conventional cell.", "The vibrations are calculated without spin–orbit coupling, which can shift them with such heavy atoms.", "The remaining notes are on the crystal's structure and ground state.", "With spin–orbit coupling a gap in r²SCAN+rVV10 is usually too narrow, so it needn't be nearer the real one than the gap without."], "caution": "Some of these results are doubtful; see the notes after them.", "structure": {"cell": {"a": 3.502, "c": 38.315}, "sites": [["Tl", "6c", 0, 0, 0.1225], ["Tl", "6c", 0, 0, 0.2897], ["O", "6c", 0, 0, 0.4165]], "relaxed_in": "r²SCAN+rVV10", "starting_structure": "a measured one from the Crystallography Open Database"}, "values": {"conductivity_W_per_m_K": null}, "ground_state": {"method": "r²SCAN+rVV10", "program": "dft", "energy_above_hull_meV_per_atom": 0, "magnetic_order": "none"}, "notes_on_the_results": {"notes": ["The conductivity isn't settled, since at 300 K the calculated widths of its phonons are on average 14.1% of their frequencies, and we trust this perturbation theory only up to 8%. The fitted force constants give no imaginary phonon.", "The solution itself came to 1.54 W/(m K), as a mean over directions. That and the figures below may be far off, and count as no values. In our tests, crystals that were too anharmonic mostly came out at 0.4 to 0.9 times their measured conductivities, but CuI at 4 times. The force constants were fitted to the forces in 124 randomly displaced supercells, with Born charges found by perturbation theory with r²SCAN.", "By direction, the solution came to 1.94 W/(m K) in the plane of a and b, and 0.72 along c. Across weak bonds the value is the least sure: in three layered crystals, other random supercells moved it by 11 to 24%, and the ratio of the best direction to the worst by up to 37%.", "The heat capacity is 1.76 MJ/(m³ K). In displacements as large as classical thermal motion's, the cubic forces are 29% of the harmonic ones. The strongest bonds set that figure, which says little of a loosely held atom. Over all the modes, most of which carry little heat, the phonons' widths are on average 14.1% of their frequencies. Four-phonon collisions make 11% of the scattering of those that carry the heat.", "Half of the heat is carried by phonons below 31 cm⁻¹, and nine tenths below 75, in a spectrum that reaches 407 and whose widest gap runs from 112 to 150. Half is carried by free paths of over 9.7 nm, in modes that hold 3.4% of the heat capacity. Half is carried by phonons that are faster than 1.1 km/s, and half by those that live longer than 7.9 ps. These medians follow whichever modes still carry the heat, so more scattering can raise them. Those figures are of the mean over directions. In the worst one, half of the heat is carried by modes that hold 0.19% of the heat capacity, and the carriers' velocities have a median component that way of 0.90 km/s, and their lifetimes a median of 38 ps. In the best, those are 2.7%, 0.97 km/s and 7.0 ps.", "By frequency, in steps of 25 cm⁻¹ from zero, the shares of the heat are 41, 33, 16, 2, 0, 0, 0, 1, 1 and 1%, with 5% above 250. By branch, counted from the lowest at each wavevector, the first 6 carry 18, 15, 17, 9, 10 and 6%, and the other 12 together 24%.", "These are the 8 modes with the largest shares of the heat on this mesh of 2,025 wavevectors, each with its number of equivalent wavevectors, its frequency, speed and lifetime, and their joint share: branch 3 at q = (0, 0, 1/3), ×2, 5 cm⁻¹, 1.8 km/s, 660 ps, 3.1%; branch 3 at q = (1/15, 0, 0), ×6, 18 cm⁻¹, 2.4 km/s, 27 ps, 2.2%; branch 3 at q = (0, 1/15, 1/3), ×6, 18 cm⁻¹, 2.3 km/s, 30 ps, 2.0%; branch 3 at q = (1/15, 0, 1/3), ×6, 19 cm⁻¹, 2.3 km/s, 24 ps, 1.6%; branch 1 at q = (1/15, 0, 0), ×6, 8 cm⁻¹, 1.1 km/s, 80 ps, 1.4%; branch 4 at q = (0, 1/15, 2/3), ×6, 19 cm⁻¹, 2.1 km/s, 28 ps, 1.2%; branch 2 at q = (1/15, 0, 1/3), ×6, 8 cm⁻¹, 1.2 km/s, 65 ps, 1.1%; branch 2 at q = (1/15, 0, 0), ×6, 9 cm⁻¹, 1.3 km/s, 45 ps, 1.1%. The modes nearest Γ also stand for the longer waves that the mesh misses, so their shares, and those of the lowest frequencies, depend on the mesh.", "It would be 12% higher without four-phonon scattering, the same with one isotope of each element, and 2% lower by relaxation times, which treat every collision as resisting the flow. Tunnelling between modes gives 10% of it, or 0.15 W/(m K), which is left out of the shares of the heat above. Our own correction for the longest sound waves, which phono3py's mesh samples poorly, gives 4% of the conductivity. In grains of 100 nm, whose walls scatter every phonon, it is 1.27 W/(m K), or 82% as much. That includes 0.15 W/(m K) of tunnelling, which was calculated again with the walls' scattering added to the modes' widths. Of the heat in those grains, tunnelling aside, half is carried below 35 cm⁻¹ and nine tenths below 101, and the lowest three branches carry 45%. With tunnelling, the conductivity within such a grain is 1.67 W/(m K) along a, 1.67 along b and 0.49 along c. Tunnelling isn't calculated again for the mean values without four-phonon scattering and with one isotope of each element, but is held at 0.15 W/(m K).", "By the fitted force constants, the lowest optical mode at Γ is 18 cm⁻¹, moving the atoms mostly perpendicular to c, with 96% of its kinetic energy on Tl (51% on Tl1 and 46% on Tl2); and the lowest mode of the waves that double the cell, at q = (0, 0, 3/2), is 12 cm⁻¹, moving the atoms mostly perpendicular to c, with 96% of its kinetic energy on Tl (54% on Tl2 and 42% on Tl1). Under 40 cm⁻¹ the fit can be off by tens of cm⁻¹, and can hide a weak instability. A mode can be low because its atoms are heavy, so these shares needn't show which atom is held most loosely.", "At 300 K its phonons are strongly damped. Heat then also shifts their frequencies, which is left out, and can change the value by a third or more.", "A separate calculation of its harmonic spectrum, by frozen waves, found no imaginary mode at its own wavevectors.", "The remaining notes are on the crystal's structure and ground state.", "At its size, the gap in r²SCAN+rVV10 is typically 20 to 40% too narrow, by our tests, and can be under half the real one."]}, "run_times": {"this_property": ["Drawing of randomly displaced supercells: 1 s on 4 vCPUs (AMD EPYC).", "r²SCAN+rVV10 single point, 98 runs: from 7 s (18 atoms, 32 k-points) to 17 s (30 atoms, 20 k-points) on 16 vCPUs (AMD EPYC), summing to 17 min.", "r²SCAN+rVV10 single point, 30 runs (18 atoms): from 12 s to 16 s (both of those: 18 k-points) on 4 vCPUs (AMD EPYC), summing to 7.1 min.", "r²SCAN DFPT permittivity and Born charges with their ground state (6 atoms, 196 k-points, 1,323-point k-mesh for the density and further k-points of its own for the field's response): 42 s on 16 vCPUs (AMD EPYC).", "phono3py and FourPhonon, phonon Boltzmann transport with three-phonon scattering and randomly sampled four-phonon processes, after a fit of force constants to given forces (6 atoms, 2,025 three-phonon q-points): 2.6 min on 16 vCPUs (AMD EPYC).", "Together these used 5.9 vCPU-hours."]}}